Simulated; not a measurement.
{"formula": "Pt2Ag5Au5", "space_group": "C2/m", "property": "relaxed structure and formation energy", "method": {"name": "r²SCAN", "program": "our DFT code", "known_error": "On alloys and other crystals with few anions or none in our tests, it missed measured formation enthalpies by 0.05 eV per atom and volumes by 1.5% on average. Its competing phases and elements may have used any of our builds. Put on one zero, their energies agreed within 0.13 meV per atom in nine of ten, but about one magnetic run in fifty ended in another state."}, "notes": ["A learned potential took the relaxation's first steps, and DFT finished it. No distortion of lower symmetry was looked for, except any that an order of spins or orbitals brings, so the crystal may be unstable against one.", "The values with spin–orbit coupling rest on a further run, with no atom moved. All the others leave it out. In our tests on six compounds, our DFT code and VASP differed by 0.01 eV per atom on average in the coupling's effect on the formation energy.", "The hull is built from a list of measured and predicted phases of these elements, in the same method. Most of those were relaxed by a learned potential and then loosely by DFT, which in a few left the potential's cell as it was.", "In our tests the cohesive energies of 22 transition metals missed by 0.4 eV per atom on average, and a compound carries its elements' errors in proportion.", "The states at the Fermi level are averaged over about 0.1 eV.", "A label such as Ag1 counts that element's sites, in the structure's order.", "The formation energy is relative to fcc Pt, fcc Ag and fcc Au.", "Our list of phases has no other structure of this formula, so none was compared."], "values": {"formation_energy_eV_per_atom": -0.052, "energy_above_hull_meV_per_atom": 21, "cohesive_energy_eV_per_atom": 3.62, "band_gap_eV": 0.0, "states_at_fermi_level_per_eV_per_atom": 0.25, "unenhanced_sommerfeld_coefficient_mJ_per_K2_per_mol_of_atoms": 0.58, "density_g_per_cm3": 15.62, "volume_Å3_per_atom": 16.96, "magnetic_order": "none", "formation_energy_with_spin_orbit_eV_per_atom": -0.042, "band_gap_with_spin_orbit_eV": 0.0, "states_at_fermi_level_with_spin_orbit_per_eV_per_atom": 0.26, "dimensions_of_bonding": 3, "is_polar": false, "nearest_neighbours_Å": {"Ag–Au": 2.82, "Ag–Ag": 2.83, "Pt–Au": 2.83}, "neighbours": {"Pt": "5 Au at 2.83 to 2.87 Å and 7 Ag at 2.86 to 2.92 Å [cuboctahedron]", "Ag1": "2 Ag at 2.83 Å, 6 Au (2 at 2.85 and 4 at 2.86 Å) and 4 Pt at 2.92 Å [cuboctahedron]", "Ag2": "3 Ag (1 at 2.83, 1 at 2.86 and 1 at 2.87 Å), 2 Pt at 2.87 Å and 7 Au (2 at 2.90 and 5 at 2.91 Å) [cuboctahedron]", "Ag3": "5 Au (1 at 2.82, 2 at 2.89 and 2 at 2.91 Å), 3 Pt (1 at 2.86 and 2 at 2.89 Å) and 4 Ag (1 at 2.86 and 3 at 2.87 Å) [cuboctahedron]", "Au1": "2 Pt at 2.83 Å, 2 Au at 2.89 Å and 8 Ag (4 at 2.89 and 4 at 2.91 Å) [cuboctahedron]", "Au2": "6 Ag (1 at 2.82, 1 at 2.85 and 4 at 2.91 Å), 2 Pt at 2.87 Å and 4 Au (1 at 2.88, 1 at 2.89 and 2 at 2.91 Å) [cuboctahedron]", "Au3": "2 Pt at 2.84 and 2.85 Å, 5 Ag (2 at 2.86, 2 at 2.90 and 1 at 2.91 Å) and 5 Au (1 at 2.88, 2 at 2.91 and 2 at 2.94 Å) [cuboctahedron]"}, "lowest_mixture_of_other_formulas": [{"formula": "Ag2Au3", "space_group": "P4/m", "share_of_atoms": 0.556, "formation_energy_eV_per_atom": -0.071, "structure_is_from": "OQMD"}, {"formula": "PtAg", "space_group": "R-3m", "share_of_atoms": 0.333, "formation_energy_eV_per_atom": -0.082, "structure_is_from": "the Materials Project"}, {"formula": "AgAu3", "space_group": "Pm-3m", "share_of_atoms": 0.111, "formation_energy_eV_per_atom": -0.06, "structure_is_from": "the Materials Project"}], "energy_above_that_mixture_meV_per_atom": 21}, "structure": {"cell": {"a": 12.041, "b": 4.151, "c": 9.042, "beta": 115.77}, "sites": [["Pt", "4i", 0.4162, 0, 0.7477], ["Ag", "2a", 0, 0, 0], ["Ag", "4i", 0.0822, 0, 0.75], ["Ag", "4i", 0.1675, 0, 0.4997], ["Au", "2d", 0, 0.5, 0.5], ["Au", "4i", 0.2478, 0, 0.2491], ["Au", "4i", 0.3368, 0, 0.0006]], "relaxed_in": "r²SCAN", "before_relaxation": {"source": "a calculated one from the Alexandria database", "space_group": "C2/m", "cell": {"a": 12.233, "b": 4.18, "c": 9.109, "beta": 115.84}, "sites": [["Pt", "4i", 0.4162, 0, 0.7477], ["Ag", "2a", 0, 0, 0], ["Ag", "4i", 0.0819, 0, 0.7499], ["Ag", "4i", 0.1676, 0, 0.4998], ["Au", "2d", 0, 0.5, 0.5], ["Au", "4i", 0.2475, 0, 0.2487], ["Au", "4i", 0.3367, 0, 0.0007]]}}, "notes_on_the_results": {"notes": ["No lower state came from starting with parallel spins.", "Its electrons could fill whole bands, but these overlap the next by at least 1.74 eV."]}, "run_times": {"relaxation_and_ground_state": ["The learned potential PET-MAD, first guess at the structure, which DFT may not use (12 atoms): 19 s on 4 vCPUs (AMD EPYC).", "Our DFT code, r²SCAN single point, 2 runs (12 atoms): 21 s (48 k-points, spin-polarised) and 21 s (144 k-points, light settings) on 4 vCPUs (Intel Xeon).", "Our DFT code, r²SCAN single point, 3 runs (12 atoms): from 10 s (144 k-points, spin-polarised, light settings) to 15 s (480 k-points) on 16 vCPUs (AMD EPYC), summing to 37 s.", "Our DFT code, r²SCAN relaxation, 2 runs (12 atoms, 5 steps): 12 s (200 k-points) and 26 s (480 k-points) on 16 vCPUs (AMD EPYC).", "Our DFT code, r²SCAN single point with band energies (12 atoms, 240 k-points, bands at 314 k-points): 23 s on 16 vCPUs (AMD EPYC).", "Our DFT code, r²SCAN single point with density of states (12 atoms, 108 k-points, 864-point k-mesh for the density of states): 17 s on 16 vCPUs (AMD EPYC).", "Our DFT code, r²SCAN+SOC single point with density of states (12 atoms, 108 k-points, 864-point k-mesh for the density of states): 57 s on 16 vCPUs (AMD EPYC).", "Together these used 50 vCPU-minutes."]}}